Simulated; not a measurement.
{"formula": "BaCaSiO4", "space_group": "P2_1/m", "property": "relaxed structure and formation energy", "method": {"name": "r²SCAN", "program": "dft", "known_error": "On oxides and halides in our tests, it missed measured formation enthalpies by 0.07 eV per atom and volumes by 1% on average. Its competing phases and elements may have used any of our builds. Put on one zero, their energies agreed within 0.13 meV per atom in nine of ten, but about one magnetic run in fifty ended in another state."}, "notes": ["A learned potential took the relaxation's first steps, and DFT finished it. No distortion of lower symmetry was looked for, except any that an order of spins or orbitals brings, so the crystal may be unstable against one.", "The hull is built from a list of measured and predicted phases of these elements, in the same method. Most of those were relaxed by a learned potential and then loosely by DFT, which in a few left the potential's cell as it was.", "A label such as O1 counts that element's sites, in the structure's order.", "The formation energy is relative to bcc Ba, fcc Ca, diamond Si and O₂ molecules.", "The gap in r²SCAN is typically 20 to 30% too narrow, by our tests."], "values": {"formation_energy_eV_per_atom": -3.251, "energy_above_hull_meV_per_atom": 50, "cohesive_energy_eV_per_atom": 6.13, "band_gap_eV": 5.27, "gap_is_direct": true, "least_direct_gap_eV": 5.27, "density_g_per_cm3": 4.23, "volume_Å3_per_atom": 15.12, "magnetic_order": "none", "dimensions_of_bonding": 3, "is_polar": false, "nearest_neighbours_Å": {"Si–O": 1.62, "Ca–O": 2.35, "Ba–O": 2.6}, "neighbours": {"Ba": "8 O at 2.60 to 2.97 Å", "Ca": "8 O (6 at 2.35 to 2.54 and 2 at 3.09 Å) and 2 Si at 2.92 Å [1 more O at 3.26 Å]", "Si": "4 O (1 at 1.62 and 3 at 1.64 Å) [SiO₄ tetrahedron, angles 104 to 112°]", "O1": "1 Si at 1.62 Å, 3 Ca (1 at 2.37 and 2 at 3.09 Å) and 1 Ba at 2.60 Å", "O2": "1 Si at 1.64 Å, 1 Ca at 2.41 Å and 3 Ba (1 at 2.71 and 2 at 2.97 Å)", "O3": "1 Si at 1.64 Å, 2 Ca at 2.35 and 2.54 Å and 2 Ba at 2.79 and 2.92 Å"}, "shortest_distances_of_other_pairs_Å": {"Ba–Si": 3.38, "Ba–Ca": 3.47, "Ca–Ca": 3.55, "Ba–Ba": 3.95}, "lowest_mixture_of_other_formulas": [{"formula": "Ba3CaSi2O8", "space_group": "P-3m1", "share_of_atoms": 0.667, "formation_energy_eV_per_atom": -3.288, "structure_is_from": "Alexandria"}, {"formula": "Ca2SiO4", "space_group": "Pnma", "share_of_atoms": 0.333, "formation_energy_eV_per_atom": -3.327, "structure_is_from": "the Materials Project"}], "energy_above_that_mixture_meV_per_atom": 50}, "measured": ["Measured on BaCaSiO4 (P63mc): volume 13.17 Å³/atom (diffraction)."], "structure": {"cell": {"a": 5.509, "b": 5.715, "c": 7.1, "beta": 108.7}, "sites": [["Ba", "2e", 0.1985, 0.25, 0.4242], ["Ca", "2e", 0.2996, 0.25, 0.9666], ["Si", "2e", 0.7393, 0.25, 0.8214], ["O", "2e", 0.9181, 0.25, 0.0525], ["O", "2e", 0.9212, 0.25, 0.6783], ["O", "4f", 0.4549, 0.5241, 0.2231]], "relaxed_in": "r²SCAN", "before_relaxation": {"source": "a calculated one from the Alexandria database", "space_group": "P2_1/m", "cell": {"a": 5.599, "b": 5.808, "c": 7.137, "beta": 108.34}, "sites": [["Ba", "2e", 0.203, 0.25, 0.4254], ["Ca", "2e", 0.2999, 0.25, 0.9661], ["Si", "2e", 0.7437, 0.25, 0.8226], ["O", "2e", 0.9232, 0.25, 0.0533], ["O", "2e", 0.9237, 0.25, 0.677], ["O", "4f", 0.45, 0.5256, 0.221]]}}, "notes_on_the_results": {"notes": ["Through its 8 O, Ba shares faces with 2 Ca, edges with 4 Ba, 2 Ca and 3 Si, and corners with 2 Ba, 4 Ca and 2 Si. Through its 8 O, Ca shares faces with 2 Ba, edges with 2 Ba, 4 Ca and 4 Si, and corners with 4 Ba and 2 Ca. Through its 4 O, Si shares edges with 3 Ba and 4 Ca, and corners with 2 Ba.", "Another structure of this formula, one from the Materials Project in space group P6_3mc, lies 14 meV per atom above the crystal.", "No moments survive from a start with parallel spins.", "The band gap is direct, at Γ."]}, "run_times": {"relaxation_and_ground_state": ["The learned potential PET-MAD, first guess at the structure, which DFT may not use (14 atoms): 19 s on 4 vCPUs (AMD EPYC).", "r²SCAN single point (14 atoms, 48 k-points, spin-polarised): 18 s on 4 vCPUs (AMD EPYC).", "r²SCAN single point (14 atoms, 200 k-points): 9 s on 16 vCPUs (AMD EPYC).", "r²SCAN relaxation (14 atoms, 48 k-points, 4 steps): 6 s on 16 vCPUs (AMD EPYC).", "r²SCAN single point with band energies (14 atoms, 48 k-points, bands at 102 k-points): 10 s on 16 vCPUs (AMD EPYC).", "r²SCAN single point with band energies (14 atoms, 48 k-points, bands at 5 k-points): 12 s on 4 vCPUs (AMD EPYC).", "Together these used 9.9 vCPU-minutes."]}}